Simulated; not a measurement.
{"formula": "BaLa2ZnS5", "space_group": "I4/mcm", "property": "point defect", "of": {"defect": "Zn vacancy"}, "method": {"name": "HSE06 supercell at one k-point, with the atoms held where r²SCAN left them after a search in PBEsol, and corrected for its size", "program": "VASP 6.6.1, with our DFT code for the band gap and the permittivities, and pydefect 0.10.1 for the correction", "known_error": "This sort of defect wasn't checked systematically, but donors' levels deeper than 0.1 eV were 0.3 eV from measured ones on average, and anion vacancies' 0.5 eV."}, "notes": ["Charges from +2 to −2 were calculated, in a supercell of 72 atoms whose images lie 11.3 Å apart. There, at one mean-value k-point, away from Γ, VASP relaxed 26 defect structures with PBEsol, and then, with r²SCAN, the best at each charge that the defect held. A relaxation stops, often at its first step in the second functional, once it is predicted to gain under 4 meV more in the first or 8 meV in the second, and that gain is counted. One that runs out of steps may have up to 50 meV left. The size correction (after Kumagai and Oba) uses a static permittivity of 20 to 22 by axis.", "VASP then ran HSE06 on six of the defect's structures and on the perfect cell, with the atoms held. Those are the states that were stable in r²SCAN or might become so, and the hybrid hasn't tested any other charge. The valence-band top is the perfect cell's highest level, moved by r²SCAN's step from its k-point to the true top, and the gap of 2.3 eV is HSE06's by our DFT code.", "At a charge of 0 or above, the vacancy's holes can bond the anions around it in many ways. So further starting structures brought those anions together, or moved one towards the empty site. The most promising new structures, if any, were also relaxed in r²SCAN, and count where it finds them clearly lower. A still lower one isn't ruled out. Much of the conduction-band bottom lies on La, whose 4f levels r²SCAN misplaces, so the defect's levels are less sure than usual.", "The remaining notes are on the crystal's structure and ground state.", "The gap in r²SCAN is typically 20 to 30% too narrow, by our tests."], "values": {"host_band_gap_eV": 2.33, "stable_charges": [2, 0, -2], "transition_levels": [{"charges": "+2/0", "above_valence_band_eV": 0.62, "below_conduction_band_eV": 1.71}, {"charges": "0/-2", "above_valence_band_eV": 0.91, "below_conduction_band_eV": 1.42}]}, "structure": {"cell": {"a": 8.009, "c": 13.671}, "sites": [["Ba", "4a", 0, 0, 0.25], ["La", "8h", 0.1632, 0.6632, 0], ["Zn", "4b", 0, 0.5, 0.25], ["S", "4c", 0, 0, 0], ["S", "16l", 0.1495, 0.6495, 0.3633]], "relaxed_in": "r²SCAN", "starting_structure": "a measured one from the Crystallography Open Database"}, "ground_state": {"method": "r²SCAN", "program": "our DFT code", "energy_above_hull_meV_per_atom": 0, "magnetic_order": "none"}, "notes_on_the_results": {"notes": ["As the Fermi level rises through the gap, the defect's charge goes from +2 to 0, then −2. (+2/0) lies 0.62 eV above the valence-band top and 1.71 eV below the conduction-band bottom. It takes more than one electron at once (negative U), and there the charge +1 lies 0.43 eV higher. (0/−2) lies 0.91 eV above the valence-band top and 1.42 eV below the conduction-band bottom. It takes more than one electron at once (negative U), and there the charge −1 lies 0.43 eV higher.", "Counting from the valence-band top, the study from r²SCAN's energies, in the same gap, has (+2/0) at 0.56 eV; (0/−2) at 0.83 eV.", "At a charge of −2, its 4 nearest S (at first 2.29 Å away) move about 0.05 Å outwards. At a charge of 0, its 4 nearest S (at first 2.29 Å away) move by up to 0.5 Å inwards, and two S have formed a bond of 2.08 Å. At a charge of +2, its 4 nearest S (at first 2.29 Å away) move about 0.45 Å inwards, and 4 atoms have between them formed 2 S–S bonds of 2.09 Å."]}, "run_times": {"this_property": ["Our DFT code, r²SCAN single point (18 atoms, 3×3×3 k-mesh): 11 s on 4 vCPUs (AMD EPYC).", "Our DFT code, HSE06 single point with band energies (18 atoms, 3×3×3 k-mesh, bands at 1 k-point): 1.8 min on 16 vCPUs (AMD EPYC).", "Our DFT code, r²SCAN single point with band energies (18 atoms, 75 k-points, bands at 4 k-points): 19 s on 4 vCPUs (AMD EPYC).", "Our DFT code, r²SCAN DFPT Γ-point phonons, permittivity and Born charges with their ground state (18 atoms, 32 k-points, further k-points of its own for the field's response): 43 s on 16 vCPUs (AMD EPYC).", "pydefect, finite-size charge corrections, 31 runs: 2 to 5 s each on 4 vCPUs, summing to 95 s.", "Its runs, timed or not, include those on the perfect crystal, and the semilocal search for the defect's structures."]}}